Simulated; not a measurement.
{"material": "amorphous Ga₂O₃", "defect": "Pt in place of Ga", "method": "These results are calculated by density functional theory, in the hybrid HSE06 unless a key names another functional. The film is modelled by 6 periodic cells, with no surface, which were chosen from 8 for a low energy and a wide gap. First the learned potential PET-MAD-S 1.6 quenched them from the melt at about 50 K/ps, with springs to keep hot anions from pairing. r²SCAN then aged each by keeping whichever of over 100 local disturbances lowered it, and r²SCAN+rVV10 relaxed it to zero stress. Plain r²SCAN then relaxed its atoms once more. Each site is a random Ga atom of a cell. The film only relaxes about the defect, and isn't melted or annealed with it, so an impurity that was there during growth may be bonded otherwise. Our plane-wave PAW DFT code relaxed each charge at fixed volume and spin, first in r²SCAN (500 eV) from distorted starts and from the neighbouring charges' structures, and then in HSE06 (450 eV) from the best of those, at the k-point (¼, ¼, ¼), with Γ too for the band edges. Spin–orbit coupling and zero-point motion are left out. Charged cells have Kumagai and Oba's correction, and vertical levels that of Gake et al., both in our own code, with the film's dielectric constants from perturbation theory in r²SCAN, at Γ in one to three of its cells.", "known_error": "In our tests, mostly on vacancies, H and main-group guests in oxides and nitrides, a site's thermodynamic level in HSE06 moved by 0.05 eV in VASP at the same structures (root mean square), by 0.2 in a cell four times as large, and by 0.2 with 60% more starts, which moved a mean of six sites by 0.1. Most hardly moved, and a few by 1 eV or more. Those starts moved HSE06's vertical levels by 0.4 eV, and formation energies in both HSE06 and r²SCAN by 0.2, apart from two sites in Si₃N₄. Where we compared them, HSE06's gaps of such cells lay from about 1.5 eV under measured ones (SiO₂ and AlN) to about 1 over (Nb₂O₅), so whether a level near an edge is in a real film's gap isn't settled.", "check_against_measurements": "In HSE06, eleven vertical levels in amorphous oxides were 0.9 eV from measured absorption, photoemission and detrapping energies (root mean square), which misses our bar of 0.6, though an absorption also has the attraction that these leave out. The error in a change was 1.2 eV, against 2.1 for predicting none. HSE06's thermodynamic levels in two silicate glasses failed against redox potentials in melts: under 80% of pairs were in order, and changes were worse than predicting none. A melt compensates each charge and these cells don't, and the errors follow the defect's charge, by about 1 eV for each unit.", "definitions": "A level is the Fermi level at which two relaxed charges are equal in energy, whatever barrier lies between them. A vertical level keeps the atoms of its first charge, and has no attraction between electron and hole. Each method's edges are its own highest filled and lowest empty levels of the same cell with nothing added. They can be tail states, and they and the film's own traps can lie on the miscoordinated atoms that a fast quench leaves. U is the level at which a charge gains an electron less that at which it loses one. It is given only at sites where every carrier is on or beside the defect, and the spin on the Pt changes in both steps with no bond between anions made or broken, so its mean needn't be the difference of the mean levels. A carrier counts as spread if under about half of it lies in a sphere of 15 atoms' volume. So small a cell can't hold a shallow, hydrogen-like state. A state with no unpaired electron is spin-restricted. Each method has its own state of each charge, which is the lowest that it found, except that one with a spread carrier has to be 0.7 eV lower to count, and one with a carrier trapped elsewhere 0.5 eV. Charges that weren't tried can be lower, as the film itself can trap further carriers. A bond is any contact within 0.45 Å of the covalent radii's sum that no third atom bridges at over 80°. Formation energies have the Fermi level at the method's own valence edge, and exchange atoms with fcc Pt and α-Ga. They leave out what the glass itself gained, where undoing the defect shows a gain. If the Pt held all the change, its formal valence would be the charge plus 3. An atom's spin or share is that in its Voronoi cell.", "charges_tried": ["+1", "0", "−1", "−2", "−3"], "site": "5 of 6", "place_angstrom": [2.4, 0.4, 1.94], "bonds_of_the_Ga_that_was_there_in_r2scan": "O at 1.88, O at 1.89, O at 1.93, O at 1.95, O at 2.00 Å", "the_host_cells_atoms_by_number_of_bonds_in_r2scan": {"Ga": {"4": 17, "5": 22, "6": 3}, "O": {"2": 1, "3": 54, "4": 8}}, "structure_before_relaxing_made_from_the_r2scan_host": {"lattice_angstrom": [[10.882, 0.037, -0.084], [0.038, 10.499, -0.013], [-0.081, -0.012, 10.532]], "positions_angstrom": {"Ga1": [6.39, 2.27, 8.42], "Ga2": [7.03, 3.82, 4.78], "Ga3": [2.25, 4.35, 4.91], "Ga4": [0.13, 8.71, 8.74], "Ga5": [3.5, 2.39, 10.21], "Ga6": [4.71, 9.32, 2.86], "Ga7": [4.74, 5.57, 3.38], "Ga8": [6.81, 8.85, 5.44], "Ga9": [7.49, 9.39, 2.06], "Ga10": [9.65, 9.71, 4.56], "Ga11": [5.75, 0.45, 0.28], "Ga12": [3.3, 2.16, 6.96], "Ga13": [8.71, 1.4, 6.09], "Ga14": [9.72, 4.22, 1.78], "Ga15": [6.18, 3.78, 1.15], "Ga16": [8.01, 6.52, 3.33], "Ga17": [10.08, 4.19, 5.67], "Ga18": [5.25, 7.58, 8.38], "Ga19": [0.63, 6.13, 3.08], "Ga20": [3.73, 9.44, 6.24], "Ga21": [4.33, 2.37, 3.46], "Ga22": [3.18, 7.29, 1.44], "Ga23": [5.77, 1.2, 5.47], "Ga24": [9.52, 2.74, 8.77], "Ga25": [3.07, 5.84, 9.56], "Ga26": [6.02, 7.25, 0.77], "Ga27": [4.87, 4.76, 6.8], "Ga28": [2.9, 10.19, 8.76], "Ga29": [0.58, 1.2, -0.06], "Ga30": [8.49, 0.08, 9.2], "Ga31": [8.65, 1.69, 1.49], "Ga32": [0.32, 1.85, 3.88], "Ga33": [8.45, 7.88, 9.49], "Ga34": [7.88, 5.08, 9.71], "Ga35": [0.38, 5.89, -0.16], "Ga36": [10.35, 8.97, 1.28], "Ga37": [7.83, 6.4, 6.58], "Ga38": [0.29, 7.05, 6.09], "Ga39": [1.63, 9.01, 3.83], "Ga40": [1.24, 3.59, 8.26], "Ga41": [2.48, 4.13, 1.76], "O42": [3.3, 8.77, 4.62], "O43": [4.2, 0.75, 2.54], "O44": [6.68, 0.57, 9.2], "O45": [1.09, 10.23, 9.18], "O46": [3.31, 4.25, 0.1], "O47": [1.93, 6.86, 0.17], "O48": [5.47, 10.03, 6.07], "O49": [6.59, 7.87, 9.62], "O50": [7.78, 3.4, 8.97], "O51": [6.71, 4.86, 6.34], "O52": [6.95, 1.89, 6.66], "O53": [4.81, 3.92, 2.36], "O54": [4.06, 1.87, 5.28], "O55": [8.02, 7.46, 4.92], "O56": [10.19, 2.4, 2.28], "O57": [9.59, 5.05, 0.06], "O58": [0.23, 2.86, 9.76], "O59": [0.67, 10.34, 1.18], "O60": [6.36, 7.61, 6.83], "O61": [7.96, 3.42, 1.56], "O62": [9.43, 1.32, -0.16], "O63": [10.18, 0.94, 4.99], "O64": [4.86, 3.08, 7.71], "O65": [0.5, 3.53, 4.64], "O66": [2.97, 9.03, 2.12], "O67": [3.84, 8.72, 7.99], "O68": [7.64, 7.46, 1.82], "O69": [0.21, 8.63, 5.06], "O70": [11.5, 7.93, 2.47], "O71": [10.33, 7.66, 10.18], "O72": [4.34, 5.92, 8.11], "O73": [3.88, 0.43, 10.1], "O74": [8.68, 3.15, 5.12], "O75": [9.2, 9.07, 8.25], "O76": [1.01, 7.71, 7.57], "O77": [4.12, 4.98, 5.07], "O78": [0.69, 4.83, 1.65], "O79": [2.37, 3.75, 6.66], "O80": [9.24, 1.18, 7.84], "O81": [6.21, 2.33, 4.04], "O82": [9.22, -0.9, 2.78], "O83": [6.7, 5.23, 3.6], "O84": [2.81, 5.82, 2.65], "O85": [6.5, 5.37, 0.25], "O86": [10.45, 3.56, 7.34], "O87": [1.27, 6.02, 4.84], "O88": [5.7, 9.27, 1.15], "O89": [4.94, 7.18, 2.47], "O90": [2.6, 3.2, 3.38], "O91": [2.5, 2.25, 8.68], "O92": [1.51, 0.41, 3.61], "O93": [8.66, 9.34, 0.27], "O94": [6.35, 9.35, 3.68], "O95": [9.68, 5.94, 6.08], "O96": [2.8, 0.35, 7.02], "O97": [7.14, 0.73, 1.64], "O98": [4.34, 7.11, -0.1], "O99": [8.36, 6.29, 8.43], "O100": [9.62, 5.59, 3.08], "O101": [5.41, 2.44, 10.53], "O102": [2.17, 1.97, 0.94], "O103": [1.34, 5.28, 8.9], "O104": [8.18, 10.11, 5.59], "Pt105": [2.4, 0.4, 1.94]}}, "gap_in_hse06_ev": 3.75, "gap_in_r2scan_ev": 2.52, "levels": [{"charges": "+1/0", "above_valence_edge_in_hse06_ev": 2.85, "below_conduction_edge_in_hse06_ev": 0.9, "above_valence_edge_in_r2scan_ev": 2.07}, {"charges": "0/−1", "above_valence_edge_in_hse06_ev": 3.22, "below_conduction_edge_in_hse06_ev": 0.53, "above_valence_edge_in_r2scan_ev": 2.35}, {"charges": "−1/−2", "above_valence_edge_in_hse06_ev": 4.27, "below_conduction_edge_in_hse06_ev": -0.51, "above_valence_edge_in_r2scan_ev": 3.23, "notes_on_hse06": ["Here it lies above the conduction edge, so charge −2 is at best metastable."]}, {"charges": "−2/−3", "above_valence_edge_in_hse06_ev": 4.19, "below_conduction_edge_in_hse06_ev": -0.44, "above_valence_edge_in_r2scan_ev": 3.36, "notes_on_hse06": ["Here it lies above the conduction edge, so charge −3 is at best metastable."]}, {"charges": "−1/−3", "above_valence_edge_in_hse06_ev": 4.23, "below_conduction_edge_in_hse06_ev": -0.48, "above_valence_edge_in_r2scan_ev": 3.3, "notes_on_hse06": ["Here it lies above the conduction edge, so charge −3 is at best metastable."]}], "vertical_levels": [{"from_charge": "0", "to_charge": "+1", "above_valence_edge_in_hse06_ev": 0.93, "below_conduction_edge_in_hse06_ev": 2.82}, {"from_charge": "0", "to_charge": "−1", "above_valence_edge_in_hse06_ev": 4.6, "below_conduction_edge_in_hse06_ev": -0.85, "notes_on_hse06": ["Here it lies within the conduction band."]}, {"from_charge": "−1", "to_charge": "0", "above_valence_edge_in_hse06_ev": 1.8, "below_conduction_edge_in_hse06_ev": 1.95}, {"from_charge": "−2", "to_charge": "−1", "above_valence_edge_in_hse06_ev": 2.39, "below_conduction_edge_in_hse06_ev": 1.37}, {"from_charge": "−3", "to_charge": "−2", "above_valence_edge_in_hse06_ev": 2.71, "below_conduction_edge_in_hse06_ev": 1.05}], "u_by_charge_in_hse06_ev": {"0": 0.37, "−1": 1.05, "−2": -0.08}, "states_in_hse06": [{"charge": "+1", "unpaired_electrons": 0, "carriers": "on or beside the defect", "lowest_of_the_charges_tried_at_fermi_levels": "below 2.85 eV", "formation_energy_in_r2scan_ev": 2.78, "correction_included_in_hse06_ev": 0.32, "bonds_of_the_added_Pt": "O at 1.97, O at 1.98, O at 1.99, O at 1.99, O at 2.03, O at 2.09 Å", "unpaired_electrons_tried_in_either_method": [0, 2, 4], "starts": {"HSE06": 1, "r²SCAN": 10}, "largest_force_ev_per_angstrom": 0.02, "relaxed_positions_of_atoms_that_moved_over_0.15_angstrom": {"Ga6": [4.77, 9.1, 2.98], "Ga11": [5.67, 0.51, 0.48], "O43": [4.3, 0.79, 2.4], "O73": [3.58, 0.31, 10.41], "O92": [1.58, 0.4, 3.38], "O101": [5.27, 2.4, 10.64], "Pt105": [2.54, 0.31, 1.64]}}, {"charge": "0", "unpaired_electrons": 1, "carriers": "on or beside the defect", "lowest_of_the_charges_tried_at_fermi_levels": "above 2.85 eV and below 3.22 eV", "formation_energy_in_r2scan_ev": 4.85, "bonds_of_the_added_Pt": "O at 2.00, O at 2.00, O at 2.01, O at 2.03, O at 2.20 Å", "atoms_with_most_spin": [{"atom": "Pt105", "spin": 0.62}, {"atom": "O92", "spin": 0.23, "from_the_added_atom_angstrom": 2.2, "bonds": "Ga at 1.86, Ga at 1.88, Pt at 2.20 Å"}], "unpaired_electrons_tried_in_either_method": [1, 3], "starts": {"HSE06": 2, "r²SCAN": 11}, "largest_force_ev_per_angstrom": 0.007, "relaxed_positions_of_atoms_that_moved_over_0.15_angstrom": {"Ga6": [4.86, 9.3, 2.74], "O42": [2.96, 8.44, 4.96], "O48": [5.33, 9.94, 5.87], "O66": [3.06, 8.95, 2.38], "O69": [0.06, 8.55, 5.06], "Pt105": [2.5, 0.29, 1.76]}}, {"charge": "−1", "unpaired_electrons": 0, "carriers": "on or beside the defect", "lowest_of_the_charges_tried_at_fermi_levels": "above 3.22 eV", "formation_energy_in_r2scan_ev": 7.19, "correction_included_in_hse06_ev": 0.01, "bonds_of_the_added_Pt": "O at 2.01, O at 2.02, O at 2.03, O at 2.04 Å", "other_minima": [{"uncorrected_energy_over_this_in_hse06_ev": 0.12, "unpaired_electrons": 0}, {"uncorrected_energy_over_this_in_hse06_ev": 0.93, "unpaired_electrons": 2}], "unpaired_electrons_tried_in_either_method": [0, 2], "starts": {"HSE06": 3, "r²SCAN": 14}, "largest_force_ev_per_angstrom": 0.026, "relaxed_positions_of_atoms_that_moved_over_0.15_angstrom": {"Ga6": [4.87, 9.4, 2.7], "Ga10": [9.48, 9.66, 4.57], "Ga13": [8.56, 1.36, 6.09], "Ga20": [3.53, 9.34, 6.29], "Ga23": [5.64, 1.14, 5.5], "Ga39": [1.52, 9.04, 3.99], "O42": [2.81, 8.33, 5.04], "O43": [4.37, 0.79, 2.37], "O48": [5.22, 9.9, 5.76], "O52": [6.82, 1.77, 6.71], "O55": [7.9, 7.38, 4.89], "O63": [9.84, 0.95, 4.82], "O66": [3.08, 8.95, 2.43], "O69": [-0.04, 8.52, 5.06], "O73": [4.08, 0.62, 9.84], "O74": [8.58, 3.18, 5.26], "O87": [1.16, 5.91, 4.85], "O92": [1.41, 0.35, 4.08], "O94": [6.44, 9.29, 3.57], "O104": [8.05, 10.02, 5.66], "Pt105": [2.53, 0.27, 1.71]}}, {"charge": "−2", "unpaired_electrons": 1, "carriers": "on or beside the defect", "formation_energy_in_r2scan_ev": 10.43, "correction_included_in_hse06_ev": 0.22, "bonds_of_the_added_Pt": "O at 1.98, O at 2.08, O at 2.30, Ga at 2.39 Å", "atoms_with_most_spin": [{"atom": "Pt105", "spin": 0.66}, {"atom": "O92", "spin": 0.14, "from_the_added_atom_angstrom": 2.3, "bonds": "Ga at 1.83, Ga at 1.85, Pt at 2.30 Å"}, {"atom": "O73", "spin": 0.12, "from_the_added_atom_angstrom": 2.5, "bonds": "Ga at 1.82, Ga at 1.97, Ga at 2.09 Å"}], "other_minima": [{"uncorrected_energy_over_this_in_hse06_ev": 0.47, "unpaired_electrons": 1, "carriers": "some spread over the cell"}], "unpaired_electrons_tried_in_either_method": [1, 3], "starts": {"HSE06": 2, "r²SCAN": 16}, "largest_force_ev_per_angstrom": 0.039, "relaxed_positions_of_atoms_that_moved_over_0.15_angstrom": {"Ga1": [6.53, 2.22, 8.13], "Ga4": [0.17, 8.6, 8.84], "Ga5": [3.77, 2.64, 10.18], "Ga10": [9.58, 9.57, 4.53], "Ga11": [5.92, 0.55, 0.28], "Ga13": [8.61, 1.33, 5.96], "Ga15": [6.32, 3.77, 1.4], "Ga17": [10.11, 4.12, 5.85], "Ga21": [4.22, 2.53, 3.5], "Ga23": [5.61, 1.09, 5.06], "Ga26": [5.99, 7.08, 0.72], "Ga29": [0.83, 0.95, 0.18], "Ga31": [8.92, 1.56, 1.48], "Ga36": [10.19, 8.87, 1.32], "Ga40": [1.27, 3.49, 8.45], "Ga41": [2.61, 4.23, 1.72], "O42": [3.13, 8.65, 4.75], "O43": [4.55, 0.67, 3.36], "O44": [6.61, 0.57, 9.06], "O45": [1.21, 10.03, 9.38], "O46": [3.49, 4.5, 0.02], "O47": [1.9, 7.03, 0.05], "O48": [5.39, 10.0, 5.93], "O50": [7.81, 3.44, 8.67], "O52": [6.82, 1.78, 6.36], "O53": [4.74, 4.06, 2.37], "O54": [4.13, 2.2, 5.39], "O56": [10.35, 2.53, 2.27], "O57": [9.61, 4.91, -0.02], "O58": [0.31, 2.48, 9.82], "O59": [-0.34, 10.62, 1.27], "O61": [8.07, 3.37, 1.71], "O62": [8.95, 1.54, -0.34], "O63": [9.93, 0.89, 4.68], "O64": [4.93, 3.14, 7.86], "O65": [0.55, 3.34, 4.92], "O68": [7.57, 7.35, 1.71], "O73": [4.01, 0.57, 10.09], "O77": [4.09, 5.14, 5.09], "O79": [2.47, 3.88, 6.81], "O80": [9.15, 1.16, 7.71], "O81": [6.17, 2.52, 3.92], "O82": [9.07, -1.46, 2.87], "O84": [2.75, 5.97, 2.6], "O86": [10.52, 3.53, 7.52], "O90": [2.56, 3.39, 3.46], "O91": [2.62, 2.27, 8.77], "O93": [8.49, 9.3, 0.2], "O94": [6.39, 9.08, 3.65], "O97": [7.34, 0.68, 1.74], "O100": [9.68, 5.7, 2.99], "O101": [5.53, 2.44, 10.81], "O102": [2.64, 2.45, 1.06], "O104": [8.19, 9.97, 5.64], "Pt105": [2.69, 0.56, 1.62]}}, {"charge": "−3", "unpaired_electrons": 0, "carriers": "on or beside the defect", "formation_energy_in_r2scan_ev": 13.79, "correction_included_in_hse06_ev": 0.82, "bonds_of_the_added_Pt": "O at 1.95, O at 2.08, Ga at 2.33, O at 2.46 Å", "unpaired_electrons_tried_in_either_method": [0, 2], "starts": {"HSE06": 1, "r²SCAN": 16}, "largest_force_ev_per_angstrom": 0.011, "relaxed_positions_of_atoms_that_moved_over_0.15_angstrom": {"Ga1": [6.51, 2.18, 8.15], "Ga4": [0.22, 8.56, 8.84], "Ga5": [3.89, 2.64, 10.07], "Ga10": [9.55, 9.57, 4.53], "Ga11": [5.97, 0.58, 0.22], "Ga13": [8.58, 1.31, 5.98], "Ga15": [6.38, 3.75, 1.44], "Ga17": [10.13, 4.1, 5.91], "Ga19": [0.78, 6.2, 3.01], "Ga21": [4.19, 2.54, 3.46], "Ga22": [3.14, 7.43, 1.37], "Ga23": [5.58, 1.1, 5.05], "Ga24": [9.56, 2.58, 8.86], "Ga25": [3.03, 5.99, 9.48], "Ga26": [5.99, 7.04, 0.7], "Ga27": [4.65, 4.74, 6.8], "Ga28": [2.99, 10.32, 8.83], "Ga29": [0.92, 0.9, 0.27], "Ga31": [8.99, 1.52, 1.52], "Ga34": [7.89, 4.93, 9.65], "Ga36": [10.2, 8.85, 1.33], "Ga40": [1.24, 3.49, 8.63], "Ga41": [2.67, 4.23, 1.67], "O42": [3.04, 8.52, 4.84], "O43": [4.54, 0.69, 3.34], "O44": [6.74, 0.53, 9.03], "O45": [1.21, 10.02, 9.36], "O46": [3.5, 4.5, -0.05], "O47": [1.9, 7.07, 0.03], "O48": [5.33, 9.99, 5.88], "O50": [7.82, 3.4, 8.66], "O51": [6.55, 4.86, 6.34], "O52": [6.8, 1.74, 6.37], "O53": [4.76, 4.08, 2.36], "O54": [4.13, 2.24, 5.38], "O55": [7.95, 7.32, 4.95], "O56": [10.41, 2.53, 2.31], "O57": [9.62, 4.88, -0.03], "O58": [0.31, 2.47, 9.95], "O59": [-0.33, 10.6, 1.34], "O61": [8.13, 3.34, 1.73], "O62": [8.99, 1.51, -0.32], "O63": [9.74, 0.92, 4.55], "O64": [4.91, 3.09, 7.94], "O65": [0.59, 3.29, 5.05], "O68": [7.57, 7.34, 1.69], "O71": [10.24, 7.58, 10.29], "O73": [4.28, 0.72, 9.68], "O74": [8.66, 3.22, 5.31], "O76": [0.97, 7.56, 7.59], "O77": [4.1, 5.2, 5.03], "O79": [2.68, 4.0, 6.79], "O80": [9.23, 1.15, 7.69], "O81": [6.17, 2.52, 3.91], "O82": [9.06, -1.55, 2.88], "O84": [2.76, 5.98, 2.55], "O85": [6.56, 5.22, 0.27], "O86": [10.55, 3.54, 7.6], "O88": [5.69, 9.45, 1.1], "O90": [2.54, 3.43, 3.44], "O92": [1.47, 0.42, 4.05], "O93": [8.53, 9.28, 0.2], "O94": [6.4, 9.12, 3.62], "O97": [7.39, 0.66, 1.74], "O100": [9.72, 5.71, 2.95], "O101": [5.65, 2.46, 10.8], "O102": [2.91, 2.45, 1.08], "O104": [8.18, 9.92, 5.69], "Pt105": [2.79, 0.58, 1.61]}}]}